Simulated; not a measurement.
{"material": "amorphous SiO₂/largely crystalline HfO₂ with an oxide layer of Ta, at 10.9×10¹⁴ cations/cm²", "family": "thinner and thicker dipole layers between amorphous silica and largely crystalline hafnia", "design": {"dopant": "Ta", "codopant": null, "share": 50, "cations": 12}, "added_cations_1e14_per_cm2": {"Ta": 10.88}, "method": "Learned potentials made this structure. NEP89 quenched the two films, and PET-MAD relaxed them, and then, with every mass set to 25 u, melted the middle of the stack at 5000 K, held it at 3200 K for 4.5 ps, cooled it to 1400 K in 9 ps and then to 100 K, and relaxed it. r²SCAN at 500 eV (PAW, Γ point, dipole correction) then relaxed it for up to 12 steps, towards 0.12 eV/Å. Atoms tagged 0 stayed where the potentials put them, and those tagged 2 moved as one body. The undoped stacks' and crystalline oxides' values were calculated beforehand in the DFT code, with the same PAW files. A threshold shift is the vacuum step of a blank, which is the same stack with a layer of HfO₂, less this stack's. The blank's layer has as many cations as this one. What HSE06 adds to the blank is taken from a blank with eight. No cell was tested for whether bonds still join the silica to the hafnia.", "check_against_measurements": "At this dose the method failed its check. With La, Al and Y, mean shifts from the blank were 0.37 V off, where predicting no shift gives 0.29, though the three came out in the measured order. From the stack with no layer, which wasn't the check's zero, they were 0.20 V off. The measured values were interpolated or scaled from other doses, and the other elements and quantities are unchecked at this one. Measured with Ta alone, in other stacks: about +0.1 V from a cap of unknown dose (Sato et al., VLSI Symposium 2008).", "limits": "There is no silicon channel, gate metal or fixed charge, and the layer was put at the interface by hand. The potentials have no explicit long-range electrostatics. PET-MAD's energies favour large dipoles more than r²SCAN's do, so it probably exaggerates differences between layers. The slab's free faces can set its gap. The melt's height is fixed by an assumed volume for each oxide, which the added thickness mostly repeats.", "note": "This is one small glass. Its step scatters from glass to glass by 0.6 to 1.2 V, depending on the layer, so only the mean of many is a prediction. A state's shares are as the DFT code divides it among the atoms, and another division would give other shares.", "zero_of_the_shifts": "The blank only adds HfO₂ to HfO₂, which should shift nothing, yet its vacuum step lies 0.41 ± 0.05 V from that of the stack with no layer, for an unknown cause. So the zero of these shifts is unsure by about that much, and those from the blank were mostly more negative than the measured ones. This layer's mean shift is negative from the blank and positive from the stack with no layer, so the calculation doesn't show which way it moves a threshold.", "threshold_shift_of_all_cells_V": {"mean": -0.365, "standard_error": 0.061, "cells": 128, "mean_from_the_stack_with_no_layer": 0.045}, "r2SCAN": {"vacuum_step_hafnia_less_silica_eV": -2.656, "slab_gap_eV": 3.252, "highest_filled_state_shares": {"Si": 0.03, "O": 0.96, "Hf": 0.0, "Ta": 0.0}, "lowest_empty_state_shares": {"Si": 0.0, "O": 0.35, "Hf": 0.08, "Ta": 0.57}, "threshold_shift_V": 0.685, "largest_force_left_eV_per_angstrom": 0.117, "dopants": {"Ta": {"effective_coordination_number": 5.13, "oxygen_bond_angstrom": 1.951, "share_of_its_oxygens_on_Si": 0.19, "share_of_its_oxygens_on_Hf": 0.47}}, "Si_O_Si_bridges": 44, "oxygens_on_one_Si": 8, "O_O_bonds": 0}, "structure_from_the_learned_potentials": {"cell_angstrom": [10.5, 10.5, 31.0], "elements": "Si O Si O O Si Si O Si O O O O Si O Si O O O O Si O Si O O Si Si Si O O O O Si O O Si O O O Si O O O Si O Si O O O O O O O Si Si O O O O O O O Si Si Si O Si O O Si O O O Hf O O O Hf Hf O Hf O O O O O O O O O O Hf O O O Hf O O O Hf O O O O O Hf O O O Hf O Hf O Hf Hf O Hf O O O O O Hf Hf O Hf Hf O O O Hf O Hf Hf O O Hf O O O Hf O Hf Hf Ta O Ta Ta Ta O O O O Ta O O O O O O O Ta O O O Ta Ta O O O O Ta O O O O Ta O O O Ta O O O Ta O", "tags": "000011000110111111111010000111101010110101001101010011001110000000001100122111212212122122211111112122112221221221221211122211112212211221222111111111111111111111111111111111111111111111", "positions_angstrom": [[4.75, 7.036, 8.492], [2.42, 5.132, 5.746], [0.911, 1.338, 6.011], [9.968, 1.146, 5.242], [8.133, 1.777, 11.761], [7.112, 5.496, 9.09], [4.015, 5.354, 6.124], [6.361, 6.863, 8.702], [9.177, 10.267, 5.675], [10.133, 8.089, 9.658], [4.322, 4.319, 18.787], [8.077, 5.046, 7.845], [1.493, 3.9, 12.835], [4.236, 0.832, 11.067], [5.774, 4.716, 9.523], [9.806, 8.448, 11.236], [3.33, 4.221, 9.864], [6.316, 5.156, 16.849], [4.544, 1.036, 9.42], [2.089, 8.678, 9.453], [1.884, 4.637, 9.276], [4.184, 5.686, 7.733], [3.161, 8.446, 10.664], [8.884, 2.545, 7.957], [4.571, 6.675, 5.336], [6.017, 2.934, 6.099], [1.333, 4.062, 6.34], [6.715, 1.603, 11.059], [0.643, 8.714, 12.09], [9.587, 4.507, 12.198], [8.058, 3.859, 15.004], [9.097, 10.41, 7.315], [0.318, 3.543, 11.751], [2.568, 8.235, 5.355], [3.431, 9.952, 11.149], [8.727, 3.839, 6.984], [9.08, 9.887, 11.554], [7.096, 1.15, 9.528], [7.56, 3.459, 5.894], [8.503, 5.691, 11.893], [10.188, 4.301, 6.346], [3.547, 2.044, 11.895], [1.618, 2.688, 5.505], [0.97, 7.788, 8.708], [1.459, 6.214, 8.977], [9.443, 0.949, 11.286], [4.386, 8.223, 7.432], [1.36, 10.136, 14.264], [6.209, 0.022, 7.351], [9.862, 0.877, 9.737], [0.701, 8.116, 7.173], [10.209, 9.089, 5.155], [0.761, 3.983, 10.263], [4.772, 4.118, 10.634], [6.171, 10.5, 5.721], [0.667, 1.459, 7.611], [8.082, 5.496, 10.356], [4.336, 4.661, 12.088], [4.243, 7.462, 9.957], [5.818, 1.536, 5.26], [7.659, 10.104, 5.145], [1.819, 3.884, 7.861], [4.148, 8.184, 5.809], [5.887, 1.155, 8.461], [1.2, 8.951, 5.869], [4.926, 4.071, 5.706], [9.696, 1.158, 8.201], [5.078, 9.391, 5.22], [9.007, 7.234, 11.942], [1.282, 5.016, 14.097], [1.77, 10.483, 5.881], [5.759, 2.565, 7.67], [3.995, 6.419, 17.087], [4.348, 2.446, 25.431], [0.348, 9.449, 23.842], [4.678, 7.622, 19.078], [6.806, 7.644, 22.094], [0.622, 9.26, 18.171], [7.014, 7.696, 24.328], [9.153, 9.334, 19.925], [4.351, 5.944, 25.43], [3.205, 0.696, 25.852], [6.814, 0.555, 22.133], [5.647, 7.694, 25.8], [1.545, 4.16, 22.214], [0.35, 5.948, 23.842], [5.598, 9.448, 23.844], [1.441, 2.552, 20.102], [0.395, 4.195, 25.797], [8.124, 2.446, 24.039], [8.126, 5.946, 24.037], [5.225, 9.373, 21.863], [6.604, 0.088, 18.154], [7.714, 7.678, 18.157], [1.361, 5.72, 20.312], [5.551, 6.016, 21.755], [1.166, 10.07, 19.94], [9.44, 0.93, 21.356], [8.454, 4.196, 25.85], [10.447, 5.869, 21.778], [5.596, 2.447, 23.844], [3.206, 7.697, 25.852], [9.448, 7.697, 21.834], [3.873, 0.602, 18.718], [0.345, 2.445, 23.839], [9.6, 2.445, 25.427], [3.204, 4.196, 25.855], [9.528, 6.236, 19.801], [5.646, 4.195, 25.8], [9.603, 9.445, 25.43], [6.789, 2.174, 20.124], [9.599, 5.945, 25.427], [0.398, 0.697, 25.799], [2.804, 0.869, 20.544], [1.763, 4.196, 24.326], [2.876, 9.447, 24.04], [7.999, 7.593, 20.16], [5.599, 5.945, 23.843], [1.693, 7.618, 18.814], [4.252, 7.638, 22.112], [9.472, 4.156, 21.699], [8.457, 0.698, 25.855], [4.35, 9.446, 25.429], [7.013, 0.696, 24.329], [9.504, 10.023, 17.191], [0.025, 9.515, 21.597], [3.28, 0.21, 15.448], [6.393, 9.354, 20.193], [2.874, 2.447, 24.041], [2.877, 5.945, 24.04], [5.601, 2.354, 21.678], [5.646, 0.698, 25.801], [1.763, 0.695, 24.325], [2.873, 7.448, 20.532], [8.558, 0.599, 14.878], [8.125, 9.446, 24.046], [1.765, 7.696, 24.326], [4.283, 0.687, 21.96], [8.456, 7.693, 25.854], [0.397, 7.697, 25.798], [7.012, 4.196, 24.326], [6.319, 4.191, 22.205], [7.738, 0.494, 20.247], [0.178, 2.592, 21.764], [8.506, 7.97, 16.371], [7.284, 5.5, 12.947], [2.672, 4.163, 19.925], [1.773, 8.23, 13.513], [7.106, 0.612, 16.266], [3.684, 9.388, 20.385], [9.77, 4.598, 17.644], [2.838, 4.786, 14.554], [0.095, 1.916, 15.939], [10.291, 0.028, 15.416], [7.976, 6.524, 15.416], [5.839, 2.938, 11.068], [0.938, 6.46, 13.456], [4.335, 9.132, 16.838], [2.208, 7.381, 15.302], [3.661, 9.122, 14.3], [10.262, 7.41, 17.376], [4.021, 7.558, 15.623], [8.078, 2.16, 16.974], [0.187, 4.489, 15.132], [3.743, 5.576, 20.865], [4.949, 9.579, 18.614], [6.665, 5.142, 14.722], [1.853, 4.646, 18.254], [1.501, 7.891, 21.983], [5.345, 3.755, 14.351], [5.288, 6.605, 14.661], [0.382, 5.932, 18.461], [3.144, 1.93, 14.562], [0.084, 1.932, 11.929], [2.941, 7.708, 12.109], [6.525, 6.014, 19.941], [5.355, 5.764, 18.275], [3.832, 2.762, 20.741], [9.842, 8.664, 15.078], [1.65, 10.219, 16.78], [3.695, 3.426, 13.476], [7.138, 9.192, 15.943], [1.462, 0.707, 22.187], [5.38, 0.876, 15.703], [9.429, 3.382, 16.2], [5.722, 0.505, 11.709]]}, "structure_after_r2SCAN": {"cell_angstrom": [10.5, 10.5, 31.0], "elements": "Si O Si O O Si Si O Si O O O O Si O Si O O O O Si O Si O O Si Si Si O O O O Si O O Si O O O Si O O O Si O Si O O O O O O O Si Si O O O O O O O Si Si Si O Si O O Si O O O Hf O O O Hf Hf O Hf O O O O O O O O O O Hf O O O Hf O O O Hf O O O O O Hf O O O Hf O Hf O Hf Hf O Hf O O O O O Hf Hf O Hf Hf O O O Hf O Hf Hf O O Hf O O O Hf O Hf Hf Ta O Ta Ta Ta O O O O Ta O O O O O O O Ta O O O Ta Ta O O O O Ta O O O O Ta O O O Ta O O O Ta O", "tags": "000011000110111111111010000111101010110101001101010011001110000000001100122111212212122122211111112122112221221221221211122211112212211221222111111111111111111111111111111111111111111111", "positions_angstrom": [[4.75, 7.036, 8.492], [2.42, 5.132, 5.746], [0.911, 1.338, 6.011], [9.968, 1.146, 5.242], [8.162, 1.678, 11.782], [7.169, 5.531, 9.094], [4.015, 5.354, 6.124], [6.361, 6.863, 8.702], [9.177, 10.267, 5.675], [10.166, 8.061, 9.7], [4.82, 3.788, 18.524], [8.077, 5.046, 7.845], [1.648, 3.687, 12.83], [4.273, 0.736, 11.034], [5.887, 4.71, 9.595], [9.919, 8.375, 11.299], [3.413, 4.259, 9.862], [6.797, 4.795, 16.689], [4.547, 0.973, 9.405], [2.105, 8.657, 9.462], [1.951, 4.636, 9.265], [4.184, 5.686, 7.733], [3.169, 8.377, 10.672], [8.884, 2.545, 7.957], [4.571, 6.675, 5.336], [6.017, 2.934, 6.099], [1.333, 4.062, 6.34], [6.752, 1.546, 11.054], [0.771, 8.567, 12.147], [9.769, 4.437, 12.126], [8.418, 3.493, 14.89], [9.097, 10.41, 7.315], [0.467, 3.426, 11.724], [2.568, 8.235, 5.355], [3.469, 9.868, 11.177], [8.727, 3.839, 6.984], [9.213, 9.814, 11.625], [7.107, 1.137, 9.516], [7.56, 3.459, 5.894], [8.687, 5.607, 11.818], [10.188, 4.301, 6.346], [3.579, 1.945, 11.863], [1.618, 2.688, 5.505], [0.97, 7.788, 8.708], [1.475, 6.205, 8.989], [9.488, 0.875, 11.298], [4.386, 8.223, 7.432], [1.8, 9.982, 14.201], [6.209, 0.022, 7.351], [9.83, 0.832, 9.734], [0.701, 8.116, 7.173], [10.209, 9.089, 5.155], [0.903, 3.877, 10.251], [4.84, 4.111, 10.644], [6.171, 10.5, 5.721], [0.667, 1.459, 7.611], [8.229, 5.552, 10.289], [4.426, 4.577, 12.131], [4.254, 7.417, 9.958], [5.818, 1.536, 5.26], [7.659, 10.104, 5.145], [1.819, 3.884, 7.861], [4.148, 8.184, 5.809], [5.887, 1.155, 8.461], [1.2, 8.951, 5.869], [4.926, 4.071, 5.706], [9.696, 1.158, 8.201], [5.078, 9.391, 5.22], [9.136, 7.149, 12.012], [1.535, 4.79, 14.078], [1.77, 10.483, 5.881], [5.759, 2.565, 7.67], [4.424, 6.004, 16.977], [4.948, 1.972, 25.224], [0.947, 8.976, 23.636], [5.254, 7.195, 18.916], [7.387, 7.164, 21.895], [1.131, 8.813, 18.02], [7.613, 7.222, 24.121], [9.77, 8.869, 19.713], [4.95, 5.47, 25.223], [3.804, 0.222, 25.646], [7.428, 0.087, 21.936], [6.246, 7.22, 25.593], [2.157, 3.686, 22.005], [0.949, 5.474, 23.635], [6.198, 8.974, 23.637], [2.023, 2.068, 19.892], [0.994, 3.722, 25.59], [8.723, 1.972, 23.832], [8.726, 5.472, 23.83], [5.821, 8.897, 21.662], [7.152, -0.37, 17.972], [8.281, 7.278, 17.943], [1.937, 5.243, 20.092], [6.128, 5.547, 21.538], [1.772, 9.588, 19.778], [10.046, 0.468, 21.168], [9.054, 3.722, 25.643], [11.036, 5.434, 21.573], [6.195, 1.973, 23.637], [3.806, 7.223, 25.645], [10.027, 7.261, 21.661], [4.441, 0.174, 18.55], [0.944, 1.971, 23.633], [10.199, 1.971, 25.22], [3.803, 3.723, 25.648], [10.106, 5.821, 19.644], [6.245, 3.721, 25.593], [10.202, 8.971, 25.224], [7.374, 1.697, 19.912], [10.198, 5.471, 25.22], [0.997, 0.223, 25.592], [3.401, 0.417, 20.361], [2.362, 3.722, 24.12], [3.476, 8.973, 23.833], [8.552, 7.146, 19.922], [6.198, 5.472, 23.636], [2.226, 7.176, 18.637], [4.836, 7.161, 21.899], [10.082, 3.703, 21.514], [9.056, 0.224, 25.648], [4.95, 8.972, 25.222], [7.612, 0.222, 24.122], [10.021, 9.65, 17.065], [0.614, 9.049, 21.408], [3.764, -0.089, 15.387], [7.009, 8.894, 20.007], [3.473, 1.973, 23.835], [3.476, 5.471, 23.833], [6.194, 1.892, 21.462], [6.246, 0.224, 25.595], [2.362, 0.221, 24.118], [3.446, 6.999, 20.313], [9.059, 0.285, 14.727], [8.724, 8.972, 23.839], [2.364, 7.222, 24.119], [4.899, 0.226, 21.758], [9.055, 7.219, 25.647], [0.996, 7.223, 25.591], [7.612, 3.722, 24.119], [6.911, 3.726, 21.996], [8.347, 0.039, 20.052], [0.777, 2.134, 21.561], [9.059, 7.568, 16.148], [7.472, 5.243, 12.825], [3.23, 3.683, 19.68], [1.91, 8.001, 13.56], [7.592, 0.217, 16.104], [4.274, 8.938, 20.209], [10.15, 4.146, 17.65], [3.08, 4.504, 14.55], [0.54, 1.657, 15.881], [10.772, -0.205, 15.349], [8.453, 6.165, 15.206], [5.852, 2.866, 11.066], [1.142, 6.213, 13.447], [4.853, 8.702, 16.721], [2.539, 7.05, 15.271], [4.008, 8.783, 14.276], [10.792, 6.956, 17.18], [4.374, 7.197, 15.504], [8.497, 1.756, 16.883], [0.486, 4.278, 15.172], [4.342, 5.13, 20.571], [5.516, 9.142, 18.449], [7.012, 4.772, 14.586], [2.325, 4.148, 18.034], [2.088, 7.389, 21.799], [5.67, 3.453, 14.197], [5.68, 6.261, 14.599], [0.908, 5.473, 18.264], [3.584, 1.646, 14.549], [0.149, 1.838, 11.918], [3.015, 7.574, 12.087], [7.074, 5.572, 19.727], [5.798, 5.322, 18.102], [4.416, 2.317, 20.563], [10.472, 8.345, 14.925], [2.172, 9.873, 16.719], [3.935, 3.19, 13.429], [7.71, 8.813, 15.735], [2.065, 0.251, 22.003], [5.858, 0.481, 15.583], [9.786, 3.057, 16.128], [5.759, 0.435, 11.686]]}, "run_times": ["melt and quench of 2 cells with the learned potential PET-MAD, 64 runs (186 atoms): 2,757 to 5,511 s each on 4 vCPUs (AMD EPYC, Intel Xeon).", "r²SCAN relaxation, 128 runs (186 atoms): 140 to 1,916 s each on 16 vCPUs (AMD EPYC, Intel Xeon).", "HSE06 single point, 4 runs (186 atoms): 699 to 1,373 s each on 16 vCPUs (AMD EPYC, Intel Xeon)."]}